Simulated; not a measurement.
{"formula": "BaCdGa4O8", "space_group": "Imm2", "property": "effective masses", "method": {"name": "r²SCAN without spin–orbit coupling or phonons, as the bare bands' conductivity masses, averaged over each edge's carriers at 300 K", "program": "The DFT code and BoltzTraP2 26.3.1", "known_error": "In our tests against HSE06 with spin–orbit coupling, r²SCAN's mean masses were 8% off for the electrons of 12 semiconductors and 13% off for the holes of nine, which were mostly too light."}, "notes": ["A carrier's mass is the harmonic mean over directions.", "The distance to the next band is the least at one k-point, among the states within 0.1 eV of the edge.", "Coordinates of k are in the reciprocal axes of the conventional cell.", "The remaining notes are on the crystal's structure and ground state.", "The gap in r²SCAN is typically 20 to 30% too narrow, by our tests."], "structure": {"cell": {"a": 8.156, "b": 9.144, "c": 5.135}, "sites": [["Ba", "2a", 0, 0, 0], ["Cd", "2b", 0, 0.5, 0.4211], ["Ga", "8e", 0.2092, 0.3338, 0.9465], ["O", "4c", 0.1852, 0, 0.5521], ["O", "4d", 0, 0.3279, 0.0824], ["O", "8e", 0.2027, 0.3353, 0.5868]], "relaxed_in": "r²SCAN", "starting_structure": "a calculated one, made by putting other elements into a structure from the Materials Project or the Crystallography Open Database and relaxing it with the learned potential PET-OMat"}, "values": {"electron_mass_mₑ": 0.32, "electron_masses_by_direction_mₑ": {"along b": 0.31, "along c": 0.32, "along a": 0.33}, "electron_density_of_states_mass_mₑ": 0.31, "effective_density_of_conduction_states_at_300_K_per_cm3": 4.4e+18, "conduction_bottom_at": "Γ", "distance_to_the_next_conduction_band_eV": 3.78, "hole_mass_mₑ": 2.3, "hole_masses_by_direction_mₑ": {"along a": 1.1, "along b": 3.7, "along c": 7.6}, "hole_density_of_states_mass_mₑ": 4.6, "effective_density_of_valence_states_at_300_K_per_cm3": 2.5e+20, "valence_top_at": "near k = (0, 0.35, 0)", "distance_to_the_next_valence_band_eV": 0.04}, "ground_state": {"method": "r²SCAN", "program": "dft", "energy_above_hull_meV_per_atom": 22, "magnetic_order": "none"}, "run_times": {"this_property": ["r²SCAN single point with band energies, 3 runs (14 atoms, 45 k-points): from 9 s (bands at 1 k-point) to 18 s (bands at 71 k-points) on 4 vCPUs (AMD EPYC), summing to 43 s.", "r²SCAN single point with band energies, 4 runs (14 atoms, 45 k-points): from 9 s (bands at 320 k-points) to 47 s (bands at 251 k-points) on 16 vCPUs, summing to 2.0 min.", "BoltzTraP2, band interpolation and Boltzmann transport (14 atoms, 8 bands, 581 irreducible k-points): 26 s on 4 vCPUs (AMD EPYC).", "Together these used 37 vCPU-minutes."]}}